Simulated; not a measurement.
{"formula": "Ag2MnBr5", "space_group": "Cm", "property": "altermagnetism and spin splitting", "method": {"name": "r²SCAN+U+rVV10 (U = 1.7 eV on Mn)", "program": "dft", "known_error": "Its classing of a given order agreed with a second analysis for all 137 antiferromagnets in our tests, so it is as sure as the calculated order and structure."}, "notes": ["These values belong to the calculated collinear order, which may well not be the real one, and another order would have others.", "The remaining notes are on the crystal's structure and ground state.", "r²SCAN+U+rVV10 can choose the wrong magnetic order, or give one to a crystal that really has none."], "caution": "The crystal's structure or ground state is in some doubt; see the notes after the results.", "values": {"is_altermagnet": false, "largest_spin_moment_within_a_sphere_μB": 4.47}, "structure": {"cell": {"a": 10.713, "b": 8.767, "c": 5.803, "beta": 124.85}, "sites": [["Ag", "4b", 0, 0.2311, 0], ["Mn", "2a", 0.2223, 0, 0.8714], ["Br", "2a", 0.21, 0, 0.415], ["Br", "2a", 0.5236, 0, 0.2234], ["Br", "2a", 0.9272, 0, 0.6478], ["Br", "4b", 0.2336, 0.2938, 0.9506]], "relaxed_in": "r²SCAN+U+rVV10 (U = 1.7 eV on Mn)", "starting_structure": "a calculated one from the Alexandria database"}, "ground_state": {"method": "r²SCAN+U+rVV10", "program": "dft", "energy_above_hull_meV_per_atom": 74, "magnetic_order": "antiferromagnetic"}, "notes_on_the_results": {"notes": ["In the calculated order, spins are opposed in all of the Mn–Mn pairs at 5.80 Å and in all at 6.79 Å. The real crystal's pattern can be another.", "It isn't an altermagnet, since a translation takes one spin's atoms to the other's, which makes the two spins' bands the same at every k-point. None of the orders that were searched is one.", "The remaining notes are on the crystal's structure and ground state.", "The crystal's relaxation moved far from the starting structure.", "The crystal comes out as a metal with its U, which suits insulators: a U favours moments, and an order of charges or orbitals that would open a gap can be missed."]}}